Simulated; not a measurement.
{"step": "SiHCH3* → SiCH3* + H*", "face": "Mo(110)", "about": "Part of a network of reactions for the thermal atomic layer deposition of Mo on itself. The slab was cut from the crystal at rev-vdW-DF2's lattice (a = 3.149 Å), and is 6.7 Å thick, with its lowest 50% of atoms held. In rev-vdW-DF2's tests of this slab with Cl, CO and an adatom, a finer k-mesh than the energies' moved an energy of adsorption by up to 0.03 eV (1.5%), a wider cell (where the site was the same) by 0.02 eV (0.8%), and more held layers by 0.02 eV (0.9%), where the percentages are of those energies' mean size. ", "method": "Plane-wave PAW DFT in our DFT code. rev-vdW-DF2 made the structures and vibrations, from starts that learned potentials proposed, and r²SCAN+rVV10, optB88-vdW and RPBE are single points on those structures. optB88-vdW is close kin to rev-vdW-DF2, so their agreement shows little, and RPBE has no dispersion, so it binds large fragments too weakly. A star marks what is adsorbed. Each fragment is alone in its cell on a clean face, where a film that grows is crowded and rough. Energies are electronic, with no zero-point energy unless they say so. The slab is Mo64, with its lowest 32 atoms held, in a cell of 1.12 nm² by 25 Å, with a dipole correction. Its k-mesh is 2×2 shifted for structures and 3×3 for energies, which are extrapolated from a Gaussian smearing of 0.2 eV. Each energy had a search for lower electronic states. rev-vdW-DF2's also tested for a magnet, and the other methods have spin only where it found one. Wavenumbers are with the slab held still, so by the reduced mass the stretch of a bond to one of its atoms is too low, by up to about half where that atom is much the lighter. Reactants and products are each at their lowest found, and apart, from runs that aren't among those timed here. Atoms count as bonded within 1.22 times the sum of their covalent radii plus 0.1 Å, and hollows of different stacking aren't told apart.", "search": "The learned potential PET-MAD began 18 scans and 40 guesses with the bonds half made, and refined the lowest, which it also tried at 24 other places. Another learned potential climbed from 32 copies of the lowest tops. DFT tried 2 of the lowest paths, and a lower one may exist. Moves between sites and conformers are taken to be faster than the step. One calculator jumped between all these structures, which is the likely cause of any warning on its trajectory's energy.", "known_errors": ["Against 15 barriers of small molecules on Ru, Rh, Ir and NiAl, derived from measurements (three are those of functionals that match molecular beams, one of them RPBE), the mean absolute error was 0.41 eV (46% of the mean size) in rev-vdW-DF2, 0.50 (55%) in r²SCAN+rVV10, 0.35 (39%) in optB88-vdW and 0.16 (18%) in RPBE. On average rev-vdW-DF2 put the 7 from the gas 0.56 eV (77%) too low, the 5 splittings on the surface 0.29 eV (31%) too low and the 3 recombinations 0.28 eV (22%) too high. In rev-vdW-DF2, 29 differences between them of over 0.2 eV (0.87 on average) were 58% off, and 86% had the right sign. So rev-vdW-DF2 missed our pass mark (0.2 eV and 25%, with differences under 50% off and 85% right in sign). RPBE met it. Trends between faces are barely tested. No measured case had a halogen, a precursor or a large ligand, or was on Mo or a silicide.", "A random 162 steps were searched again on PET-MAD alone, about three times as hard and from another seed. In rev-vdW-DF2 its top was over 0.1 eV lower (about 14% of a typical barrier) in 24, and that much higher in 11. Only 10 of the lower ones were converged saddles that lead to the products, and those were at most 0.5 eV lower.", "As a test of the program alone, VASP made r²SCAN+rVV10 single points on the same structures for 1099 steps of smaller fragments without spin. Its barriers differed from our DFT code's by a mean 0.004 eV (0.6% of their mean size), and by at most 0.03."], "outcome": "The top is a saddle that was converged on DFT's forces, with a negative curvature along its mode. DFT relaxations from its two sides gave the structures before and after it. Those could stop at 0.05 eV/Å, so either may be a shelf and no true minimum. The saddle's mode hardly changes the reacting Si–H distance, so it's mainly another motion, such as a turn, a slide or an approach to the slab.", "top_above_the_reactants_eV": {"rev-vdW-DF2": 0.25, "r²SCAN+rVV10": 0.27, "optB88-vdW": 0.24, "RPBE": 0.26, "range": "0.03 eV, 12% of their mean size (0.03 eV without RPBE)"}, "reaction_energy_eV": {"rev-vdW-DF2": -0.39, "r²SCAN+rVV10": -0.43, "optB88-vdW": -0.38, "RPBE": -0.37, "range": "0.06 eV, 15% of their mean size (0.05 eV without RPBE)", "signs": "agree"}, "rates": {"about": "By transition-state theory, at kT/h over the highest in free energy of the top and the two sides, with no tunnelling, diffusion or count of equivalent paths. Where two fragments meet, a constant is per site, and is to be multiplied by both coverages. The adsorbate's atoms vibrate harmonically on a rigid slab, with imaginary modes and those under 50 cm⁻¹ raised to that, which understates the entropy of what is loosely bound.", "°C": [200, 300, 400], "forward": {"rev-vdW-DF2_zero_point_change_to_the_top_eV": -0.03, "rev-vdW-DF2_prefactor_over_the_top_at_300_°C_per_s": "2.9e+12", "log10_rate_constant_per_s": {"rev-vdW-DF2": [10.1, 10.6, 10.9], "r²SCAN+rVV10": [9.9, 10.4, 10.7], "optB88-vdW": [10.1, 10.6, 10.9], "RPBE": [9.9, 10.4, 10.7], "range": [0.2, 0.2, 0.2], "range_without_RPBE": [0.2, 0.2, 0.2]}}, "backward": {"rev-vdW-DF2_zero_point_change_to_the_top_eV": -0.02, "rev-vdW-DF2_prefactor_over_the_top_at_300_°C_per_s": "4.3e+12", "log10_rate_constant_per_s": {"rev-vdW-DF2": [6.0, 7.2, 8.0], "r²SCAN+rVV10": [5.3, 6.6, 7.6], "optB88-vdW": [6.1, 7.3, 8.1], "RPBE": [6.0, 7.2, 8.0], "range": [0.8, 0.7, 0.5], "range_without_RPBE": [0.8, 0.7, 0.5]}}}, "in_rev-vdW-DF2": {"apart": {"SiHCH3*": "Si to 4 Mo; H to 1 Mo", "SiCH3*": "Si to 4 Mo", "H*": "H to 3 Mo"}, "along_the_path": {"before": {"eV_against_the_top_on_the_structures_mesh": -0.15, "parting_Si5–H6_Å": 1.8, "bonded": "Si to 4 Mo; H to 1 Mo"}, "top": {"eV_against_the_top_on_the_structures_mesh": 0.0, "parting_Si5–H6_Å": 1.74, "bonded": "Si to 4 Mo; H to 1 Mo"}, "after": {"eV_against_the_top_on_the_structures_mesh": -0.49, "parting_Si5–H6_Å": 2.62, "bonded": "Si to 4 Mo; H to 3 Mo"}}, "at_the_top": {"bonds_to_the_slab_Å": {"Si5–Mo(s)": [2.45, 2.57, 2.73, 2.91], "H6–Mo(s)": [1.86]}, "own_bonds_Å": {"C1–H2": 1.1, "C1–H3": 1.1, "C1–H4": 1.1, "C1–Si5": 1.88, "Si5–H6": 1.74}, "bader_charge_e": -0.35, "bader_charges_e": {"C1": -0.71, "H2": 0.03, "H3": 0.03, "H4": 0.03, "Si5": 0.78, "H6": -0.51}, "work_function_eV": {"clean": 4.84, "with_it": 4.55}, "d_band_centre_of_the_bonded_atoms_when_clean_eV": -0.21, "largest_move_of_a_slab_atom_Å": 0.14, "wavenumbers_cm-1": "471i 85 94 100 183 207 269 691 730 747 947 1216 1388 1395 1401 2946 3027 3031", "structure_Å": "C1 0.00 0.00 3.73; H2 0.64 -0.84 4.02; H3 0.43 0.93 4.12; H4 -1.00 -0.15 4.16; Si5 -0.12 0.06 1.85; H6 -0.92 1.61 1.77; Mo(s) -0.92 -1.28 -0.03; Mo(s) -1.77 1.39 0.13; Mo(s) 1.83 -1.18 0.09; Mo(s) 1.02 1.42 -0.01"}}, "run_times": ["a search for a fragment's poses with the learned potential PET-MAD (70 atoms): 107 s on 16 vCPUs (AMD EPYC).", "a search for a step's saddles with the learned potential PET-MAD (70 atoms): 531 s on 16 vCPUs (AMD EPYC).", "rev-vdW-DF2 search for a saddle and its ends in our DFT code, with the learned potential PET-MAD choosing the steps (70 atoms): 960 s on 16 vCPUs (Intel Xeon).", "rev-vdW-DF2 relaxation of a slab in our DFT code (64 atoms): 29 s on 16 vCPUs (AMD EPYC).", "rev-vdW-DF2 single point on a slab in our DFT code, with a search for lower electronic states, 3 runs (64 to 70 atoms): 20 to 351 s each on 16 vCPUs (AMD EPYC).", "r²SCAN+rVV10 single point on a slab in our DFT code, with a search for lower electronic states, 2 runs (64 to 70 atoms): 166 to 272 s each on 16 vCPUs (AMD EPYC, Intel Xeon).", "optB88-vdW single point on a slab in our DFT code, with a search for lower electronic states, 2 runs (64 to 70 atoms): 41 to 189 s each on 16 vCPUs (AMD EPYC, Intel Xeon).", "RPBE single point on a slab in our DFT code, with a search for lower electronic states, 2 runs (64 to 70 atoms): 45 to 104 s each on 16 vCPUs (AMD EPYC, Intel Xeon).", "searches for saddles and their ends with a learned potential, and not DFT (70 atoms): 17 s on one shared H100.", "rev-vdW-DF2 force constants of an adsorbate by finite differences in our DFT code (70 atoms): 571 s on 16 vCPUs (AMD EPYC)."]}